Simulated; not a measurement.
{"formula": "LaNiAuGa2", "space_group": "P4/nmm", "property": "plasma frequency and Fermi velocity", "method": {"name": "r²SCAN", "program": "The DFT code and BoltzTraP2 26.3.1", "known_error": "In our tests on 28 metals, its plasma frequencies missed the measured ones by 13% in the median and were mostly too high, most of all in the magnets Fe and FeSn, at 1.7 and 2.6 times the measured."}, "notes": ["BoltzTraP2 interpolated the bands from 276 irreducible k-points. The sums over the Fermi surface are at 300 K, without spin–orbit coupling. The plasma frequency is Drude's, unscreened. All electrons are taken to have one mean free path λ, which isn't calculated. Correlations that make electrons heavier are left out."], "values": {"plasma_frequency_eV": 4.36, "rms_fermi_velocity_1e5_m_per_s": 4.9, "resistivity_times_mean_free_path_1e-16_ohm_m2": 13.2, "lowest_plasma_frequency_eV": 2.77, "highest_plasma_frequency_eV": 4.97, "resistivity_times_mean_free_path_along_best_axis_1e-16_ohm_m2": 10.2, "resistivity_times_mean_free_path_along_worst_axis_1e-16_ohm_m2": 33.0}, "structure": {"origin_choice": 2, "cell": {"a": 4.326, "c": 10.142}, "sites": [["La", "2c", 0.25, 0.25, 0.2628], ["Ni", "2c", 0.25, 0.25, 0.6159], ["Au", "2a", 0.75, 0.25, 0], ["Ga", "2b", 0.75, 0.25, 0.5], ["Ga", "2c", 0.25, 0.25, 0.8478]], "relaxed_in": "r²SCAN", "starting_structure": "a calculated one from the Open Quantum Materials Database"}, "ground_state": {"method": "r²SCAN", "program": "dft", "energy_above_hull_meV_per_atom": 43, "magnetic_order": "none"}, "notes_on_the_results": {"notes": ["The plasma frequency is 4.97 eV in the ab plane and 2.77 along c, with a root mean square of 4.36. On their own k-mesh, these sums have 0.58 states per eV and atom at the Fermi level.", "The resistivity times λ is 10.2 × 10⁻¹⁶ Ω m² in the ab plane and 33.0 along c, with a harmonic mean of 13.2."]}, "run_times": {"this_property": ["r²SCAN single point with band energies (10 atoms, 256 k-points, bands at 50 k-points): 24 s on 4 vCPUs (AMD EPYC).", "r²SCAN single point with band energies, 4 runs (10 atoms, 256 k-points): from 10 s (bands at 126 k-points) to 24 s (bands at 320 k-points) on 16 vCPUs (AMD EPYC), summing to 69 s.", "BoltzTraP2, band interpolation and Boltzmann transport, 3 runs (10 atoms): from 5 s (9 bands, 50 irreducible k-points) to 8 s (10 bands, 276 irreducible k-points) on 4 vCPUs (AMD EPYC), summing to 21 s.", "Together these used 21 vCPU-minutes."]}}